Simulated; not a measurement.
{"series": "the step the O vacancy + H₂ → 2 H on its cations, at the O vacancy of amorphous In₂O₃ in a stack of amorphous HfO₂ on amorphous In₂O₃, by its depth at interface 1, amorphous In₂O₃ under amorphous HfO₂", "what_changes": "its depth, and with it the local bonds and strain, which differ from site to site", "about": "These values are gathered from the members' own records, and the series may have further members that aren't given here. A pair of members is compared in the methods that have both. The methods disagree on it if two put it in opposite orders, each by more than any stated margin, and it's otherwise too close to tell if one is within that margin. Signs are counted likewise. A percentage is null where the mean size is within the margin. Agreement between methods doesn't show that they're right.", "quantities": [{"quantity": "the reverse barrier, in eV", "methods_and_checks": ["Plane-wave PAW DFT, with waves that fade out about a cutoff of 510 eV and end at 561, the one k-point (¼, ¼, ¼) and 0.01 eV of Gaussian smearing. A learned potential proposed each route, and r²SCAN and HSE06 each relaxed its ends and its elastic band, unless a member's note says otherwise. The other hybrids are single points on HSE06's path, and the other functionals on r²SCAN's. Each member has its own lowest route, so the partner atoms can differ, as well as what the series changes. A route has a start and an end. Each is this route's own local minimum, with the reactants or the products side by side, and their lowest form can lie well under it. A site alone was relaxed once from the clean stack's structure, with no search for lower forms. Against 10 measured activation energies of H₂'s reaction with dangling bonds and of the H's loss, with zero-point terms, HSE06 was 0.35 eV off on average (16% of their size). That missed our marks, but beat predicting no change between like cases. The others' mean misses were: HISS 0.36 eV (17%), r²SCAN 0.39 eV (18%). At the Si and Ge of a channel, its barriers counted from H₂ in the gas were on average 0.33 eV too low (21%), and its energies to free an H atom 0.48 eV too high (18%). Some of the measured barriers count from H₂ dissolved in the oxide, which could move that first error by 0.1 eV (6%) either way. Those are all in Si, SiGe, SiC or SiO₂, and no other material's, passivant's or step's energy was checked."], "members": [{"member": "at a depth of 0.6 Å (O237, which was bonded to two In and one Hf)", "note": "The two paths differ in whether O129–Hf131 and In3–H252 change, so some of the functionals' spread may come from that.", "HSE06": 1.11, "HISS": 1.35, "r²SCAN": 1.01, "r²SCAN+rVV10": 1.01, "RPBE": 0.73}, {"member": "at a depth of 2.4 Å (O130, which was bonded to four In)", "note": "In HSE06 the program warned that an end may lie above its minimum, which would make the barrier from it too low. In HSE06 and r²SCAN an atom over 5 Å away moves by over 0.4 Å between the ends, so the energies may include a change in the stack itself. The two paths differ in whether In1–O225, In24–O174, In1–O91, In8–O239 and In46–O225 change, so some of the functionals' spread may come from that.", "HSE06": 0.91, "HISS": 0.96, "r²SCAN": 0.98, "r²SCAN+rVV10": 0.99, "RPBE": 1.22}, {"member": "at a depth of 6.5 Å (O86, which was bonded to four In)", "note": "In HSE06 the program warned that an end may lie above its minimum, which would make the barrier from it too low. In HSE06 the path passes a well of at least 0.38 eV, so it is more than one step, and only one of its tops was climbed. In HSE06 the path dips at least 0.07 eV under its end on that side of the top, so the barrier from that dip is higher. In r²SCAN the path passes a well of at least 0.39 eV, so it is more than one step, and only one of its tops was climbed. The two paths differ in whether In13–O174, In24–O61, In42–O81, In51–O83, In38–O126, In13–O90 and In51–O61 change, so some of the functionals' spread may come from that.", "HSE06": 0.79, "HISS": 0.95, "r²SCAN": 0.71, "r²SCAN+rVV10": 0.71, "RPBE": 0.58}], "agreement": {"margin": 0.05, "all methods": {"on_each_member's_sign": {"agree": 3, "disagree": 0}, "on_each_pair's_order": {"agree": 1, "disagree": 1, "too_close_to_tell": 1}}, "HISS against HSE06": {"on_each_member's_sign": {"agree": 3, "disagree": 0}, "on_each_pair's_order": {"agree": 2, "disagree": 0, "too_close_to_tell": 1}, "mean_difference": 0.15, "mean_absolute_difference_as_percent_of_the_mean_size": 16.0, "mean_absolute_difference_in_changes_between_members_as_percent_of_their_mean_size": 59.4}, "r²SCAN against HSE06": {"on_each_member's_sign": {"agree": 3, "disagree": 0}, "on_each_pair's_order": {"agree": 2, "disagree": 0, "too_close_to_tell": 1}, "mean_difference": -0.0367, "mean_absolute_difference_as_percent_of_the_mean_size": 8.9, "mean_absolute_difference_in_changes_between_members_as_percent_of_their_mean_size": 53.1}, "r²SCAN+rVV10 against HSE06": {"on_each_member's_sign": {"agree": 3, "disagree": 0}, "on_each_pair's_order": {"agree": 2, "disagree": 0, "too_close_to_tell": 1}, "mean_difference": -0.0333, "mean_absolute_difference_as_percent_of_the_mean_size": 9.3, "mean_absolute_difference_in_changes_between_members_as_percent_of_their_mean_size": 56.3}, "RPBE against HSE06": {"on_each_member's_sign": {"agree": 3, "disagree": 0}, "on_each_pair's_order": {"agree": 2, "disagree": 1}, "mean_difference": -0.0933, "mean_absolute_difference_as_percent_of_the_mean_size": 32.0, "mean_absolute_difference_in_changes_between_members_as_percent_of_their_mean_size": 215.6}}}, {"quantity": "the top's height over the separated reactants, with the site neutral, any molecule in the gas and any carrier at the band edge of amorphous In₂O₃, in eV", "methods_and_checks": ["Plane-wave PAW DFT, with waves that fade out about a cutoff of 510 eV and end at 561, the one k-point (¼, ¼, ¼) and 0.01 eV of Gaussian smearing. A learned potential proposed each route, and r²SCAN and HSE06 each relaxed its ends and its elastic band, unless a member's note says otherwise. The other hybrids are single points on HSE06's path, and the other functionals on r²SCAN's. Each member has its own lowest route, so the partner atoms can differ, as well as what the series changes. A route has a start and an end. Each is this route's own local minimum, with the reactants or the products side by side, and their lowest form can lie well under it. A site alone was relaxed once from the clean stack's structure, with no search for lower forms. Against 10 measured activation energies of H₂'s reaction with dangling bonds and of the H's loss, with zero-point terms, HSE06 was 0.35 eV off on average (16% of their size). That missed our marks, but beat predicting no change between like cases. The others' mean misses were: HISS 0.36 eV (17%), r²SCAN 0.39 eV (18%). At the Si and Ge of a channel, its barriers counted from H₂ in the gas were on average 0.33 eV too low (21%), and its energies to free an H atom 0.48 eV too high (18%). Some of the measured barriers count from H₂ dissolved in the oxide, which could move that first error by 0.1 eV (6%) either way. Those are all in Si, SiGe, SiC or SiO₂, and no other material's, passivant's or step's energy was checked."], "members": [{"member": "at a depth of 0.6 Å (O237, which was bonded to two In and one Hf)", "note": "The two paths differ in whether O129–Hf131 and In3–H252 change, so some of the functionals' spread may come from that.", "HSE06": 1.87, "HISS": 1.84, "r²SCAN": 1.73, "r²SCAN+rVV10": 1.61, "RPBE": 2.26}, {"member": "at a depth of 6.5 Å (O86, which was bonded to four In)", "note": "In HSE06 the program warned that an end may lie above its minimum, which would make the barrier from it too low. In HSE06 the path passes a well of at least 0.38 eV, so it is more than one step, and only one of its tops was climbed. In HSE06 the path dips at least 0.07 eV under its end on that side of the top, so the barrier from that dip is higher. In r²SCAN the path passes a well of at least 0.39 eV, so it is more than one step, and only one of its tops was climbed. The two paths differ in whether In13–O174, In24–O61, In42–O81, In51–O83, In38–O126, In13–O90 and In51–O61 change, so some of the functionals' spread may come from that.", "HSE06": 1.29, "HISS": 1.19, "r²SCAN": 1.18, "r²SCAN+rVV10": 1.09, "RPBE": 1.68}], "agreement": {"margin": 0.05, "all methods": {"on_each_member's_sign": {"agree": 2, "disagree": 0}, "on_each_pair's_order": {"agree": 1, "disagree": 0}}, "HISS against HSE06": {"on_each_member's_sign": {"agree": 2, "disagree": 0}, "on_each_pair's_order": {"agree": 1, "disagree": 0}, "mean_difference": -0.065, "mean_absolute_difference_as_percent_of_the_mean_size": 4.1, "mean_absolute_difference_in_changes_between_members_as_percent_of_their_mean_size": 12.1}, "r²SCAN against HSE06": {"on_each_member's_sign": {"agree": 2, "disagree": 0}, "on_each_pair's_order": {"agree": 1, "disagree": 0}, "mean_difference": -0.125, "mean_absolute_difference_as_percent_of_the_mean_size": 7.9, "mean_absolute_difference_in_changes_between_members_as_percent_of_their_mean_size": 5.2}, "r²SCAN+rVV10 against HSE06": {"on_each_member's_sign": {"agree": 2, "disagree": 0}, "on_each_pair's_order": {"agree": 1, "disagree": 0}, "mean_difference": -0.23, "mean_absolute_difference_as_percent_of_the_mean_size": 14.6, "mean_absolute_difference_in_changes_between_members_as_percent_of_their_mean_size": 10.3}, "RPBE against HSE06": {"on_each_member's_sign": {"agree": 2, "disagree": 0}, "on_each_pair's_order": {"agree": 1, "disagree": 0}, "mean_difference": 0.39, "mean_absolute_difference_as_percent_of_the_mean_size": 24.7, "mean_absolute_difference_in_changes_between_members_as_percent_of_their_mean_size": 0.0}}}]}